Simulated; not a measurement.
{"formula": "Ca2Rh3Bi4", "space_group": "Fmmm", "property": "Bader charges", "method": {"name": "r²SCAN, with Bader's analysis of the density", "program": "our DFT code", "known_error": "In our tests on over 100 crystals, our DFT code's and VASP's mean charges of an element differed by 0.01 e in the median, and by about 0.3 e at most, in perchlorates, where our DFT code's match a calculation with all the electrons."}, "notes": ["Sites are numbered by element in the order of the structure's list, and are given only where an element's atoms differ by 0.05 e or more.", "A Bader charge is not an oxidation state: in a salt it's usually smaller, and in an alloy it also counts how the atoms share the space.", "Our own script averages the atoms' charges, and gives any maximum of the density on a bond between two like atoms of a non-metal or metalloid to those atoms.", "Electrons between the atoms, as in an electride, count as an atom's unless the density has a maximum there.", "The values leave out spin–orbit coupling.", "The remaining notes are on the crystal's structure and ground state.", "The magnetic orders were compared without spin–orbit coupling, which is strong on Rh, and can change which is lowest."], "caution": "The crystal's structure or ground state is in some doubt; see the notes after the results.", "structure": {"cell": {"a": 5.896, "b": 10.548, "c": 14.179}, "sites": [["Ca", "8i", 0, 0, 0.3838], ["Rh", "4a", 0, 0, 0], ["Rh", "8e", 0.25, 0.25, 0], ["Bi", "16m", 0, 0.1598, 0.1489]], "relaxed_in": "r²SCAN", "starting_structure": "a calculated one from the Alexandria database"}, "values": {"mean_charges_e": {"Ca": 1.42, "Rh": -0.71, "Bi": -0.18}, "charges_of_unlike_sites_e": {"Rh1": -0.77, "Rh2": -0.67}, "mean_basin_volumes_Å3": {"Ca": 15.4, "Rh": 21.6, "Bi": 31.2}}, "ground_state": {"method": "r²SCAN", "program": "our DFT code", "energy_above_hull_meV_per_atom": 85, "magnetic_order": "ferromagnetic", "kind_of_order_is_decided_in_this_method": false}, "notes_on_the_results": {"notes": ["The remaining notes are on the crystal's structure and ground state.", "The magnetic order is undecided, since the lowest states are too close to rank with confidence. DFT often gives a metal weak moments that the real one lacks, so this one's may not be real."]}, "run_times": {"this_property": ["Our DFT code, r²SCAN single point with Bader charges (9 atoms, 480 k-points, spin-polarised): 50 s on 16 vCPUs (AMD EPYC)."]}}